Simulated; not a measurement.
{"formula": "BaIn5", "space_group": "Cmmm", "property": "orbital make-up of the electronic states", "method": {"name": "r²SCAN, with Löwdin's projections of the states", "program": "our DFT code", "known_error": "In our tests on 61 crystals, our DFT code and VASP agreed within 0.05 eV on a centre and 1 point on a share nine times in ten, but another choice of orbitals often changes a share by 10 to 60% of itself, and typically moves a centre by 0.1 eV, or by 0.3 for an early metal's d and 0.7 for a metal's p."}, "notes": ["Our DFT code projects the states on free atoms' orbitals, made orthogonal by Löwdin's method, and our own script averages over energy, so counts and shares are approximate.", "A shell's centre is the mean energy of the middle 80% of its filled states, over all its element's atoms, and its marks are the means around their 10% and 90% points. Its count includes its share of the bonds, so a formally empty shell has one too.", "Energies are from the Fermi level, and states are counted down to −17 eV. A shell may have gaps between its marks, so its centre is a mean and needn't be a level. Weight in a distant band can pull a mark far out, and the centre too.", "Densities of states are of both spins, and are converged to about 5%, except beside narrow peaks and in dips. Those at the Fermi level are averaged over about 0.1 eV, so beside a steep edge they take in its tail.", "The rest of the states lies in shells that aren't named, such as most elements' outer s, or in no orbital, as between the atoms. Most metals' empty p shells aren't projected on, so their neighbours' counts and shares take in part of that weight.", "The empty d shell of Ba is projected on for the shares, and not for the counts.", "The d shell of Ba is wide enough to take in part of the neighbours' states, so its weight at the Fermi level can be too high.", "These states are calculated without spin–orbit coupling, which would split Ba 5p and In 5p."], "caution": "The crystal's structure or ground state is in some doubt; see the notes after the results.", "values": {"filled_shells": {"Ba 5p": {"electrons_per_atom": 5.9, "centre_eV": -13.67, "lower_mark_eV": -13.9, "upper_mark_eV": -12.9}, "In 5s": {"electrons_per_atom": 1.4, "centre_eV": -4.67, "lower_mark_eV": -7.8, "upper_mark_eV": -1.5}, "In 5p": {"electrons_per_atom": 1.9, "centre_eV": -2.73, "lower_mark_eV": -7.6, "upper_mark_eV": -0.4}}, "states_at_the_fermi_level_per_eV_per_atom": 0.41, "mean_states_per_eV_per_atom_in_ranges_from_the_fermi_level": {"−1.5 to 0 eV": 0.54, "−0.3 to 0 eV": 0.45, "0 to 0.3 eV": 0.36, "0 to 1.5 eV": 0.49}, "shares_at_the_fermi_level_percent": {"In 5p": 64, "Ba 5d": 19, "In 5s": 14, "the rest": 3}, "states_at_the_fermi_level_per_eV_per_atom_of_its_element": {"Ba 5d": 0.46, "In 5s": 0.069, "In 5p": 0.32}}, "structure": {"cell": {"a": 4.91, "b": 13.974, "c": 5.148}, "sites": [["Ba", "2a", 0, 0, 0], ["In", "2c", 0.5, 0, 0.5], ["In", "4i", 0, 0.3154, 0], ["In", "4j", 0, 0.1755, 0.5]], "relaxed_in": "r²SCAN", "starting_structure": "a guess, made by putting other elements into a known structure and scaling its cell"}, "ground_state": {"method": "r²SCAN", "program": "our DFT code", "energy_above_hull_meV_per_atom": 149, "magnetic_order": "none"}, "notes_on_the_results": {"notes": ["Within 1.5 eV of the Fermi level the density of states, per eV and atom and averaged over about 0.1 eV, is highest (0.67) at the lower end of that range. Within 1.5 eV of the Fermi level it is lowest (0.35) at +0.20 eV.", "The remaining notes are on the crystal's structure and ground state.", "Another structure of this formula, one from Alexandria in space group P6/mmm, lies 69 meV per atom below the crystal."]}, "run_times": {"this_property": ["Our DFT code, r²SCAN single point with density of states, 2 runs (6 atoms, 448 k-points, 2,548-point k-mesh for the density of states): 13 to 21 s each on 16 vCPUs (AMD EPYC).", "Of these, the runs added for the analysis of the shells (methods run: r²SCAN) used 3.5 vCPU-minutes.", "Of these, the runs added for the analysis of the Fermi level (methods run: r²SCAN) used 5.6 vCPU-minutes.", "A calculation may also rest on runs that weren't added for it."]}}